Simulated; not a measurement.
{"reaction": "Ga(dmap)3 + H2O → Ga(OH)(dmap)2 + Hdmap", "what": "Exchange of dmap in tris(1-dimethylamino-2-propoxo)gallium with H2O, in the gas", "ligands": {"dmap": "1-dimethylamino-2-propoxo", "OH": "hydroxo"}, "about": "Each species is calculated as one uncharged molecule in vacuum, in its lowest form found, whatever its form in a real solid, liquid or vapour. Molecules are chosen to fill series, and some have never been made.", "series": ["Exchange of dmap in M(dmap)3 with H2O, in the gas", "Exchange of X in GaX3 with H2O, in the gas"], "method": {"program": "The DFT code, in Gaussian basis sets, with all electrons and scalar relativity (X2C).", "structures": "Shapes, conformers and spins were searched with the learned potential OrbMol-v2. The lowest few of each spin were then relaxed in PBE0-D3(BJ), which also gave the harmonic vibrations. That used x2c-TZVPPall on C and H, and the energies' basis on other atoms.", "energies": "Single points on those structures, each with a search for lower electronic states, in x2c-TZVPPall (quadruple zeta from K on) with added diffuse functions, and with no counterpoise correction. Open shells are unrestricted, and so is a singlet where that lowers it. Each species has the spin that is lowest in ωB97M-V, which is the main method. ωB97M(2) is a double hybrid.", "thermal_terms": "An ideal gas at 1 bar, of rigid rotors with PBE0-D3(BJ)'s unscaled harmonic vibrations. The entropy of modes under about 100 cm⁻¹ is damped by Grimme's formula. Only one conformer counts, so entropies and free energies of floppy molecules are rough. All the methods share these terms, and the spin–orbit shift.", "charges_and_bond_orders": "Intrinsic charges and spin populations come from the DFT code's own form of intrinsic atomic orbitals, and bond orders are Wiberg–Mayer indices in similar orbitals.", "spin_orbit_coupling": "Only degenerate radicals' first-order lowering is counted, from their PBE0 orbitals, or for a free atom from the DFT code's built-in PBE atom."}, "check_against_measurements": "This reaction counts as unchecked, as the check had too few cases like it. On 30 measured exchange enthalpies (nearly all the mean, per ligand, of replacing all of a centre's halides, methyls or hydrides with HF or water), ωB97M-V is off by a mean of 5 kJ/mol (11%), and passes the marks that were set beforehand.", "check_of_the_search": "Of 139 random reactions that were searched again, with 2.5 times the effort and other random starts, 0 of 263 species and 2 of 32 saddles came out over 4 kJ/mol lower. The largest fall in a barrier was 41 kJ/mol (13%). The reaction enthalpies moved by a mean of 0.1 kJ/mol (0.04%). That leaves out 1 whose repeat hadn't ended.", "products_less_reactants": {"enthalpy_at_298_K_kJ_per_mol": {"ωB97M-V": 1.7, "PBE0-D3(BJ)": -2.1, "r²SCAN-D4": -3.9, "ωB97M(2)": -1.3}, "agreement": "The 4 values leave its sign open, as at least one is within 4 kJ/mol of zero. They span 6 kJ/mol.", "its_parts_kJ_per_mol": {"ωB97M-V electronic energy": -0.1, "spin–orbit shift": 0.0, "PBE0-D3(BJ) zero-point energy": 5.7, "heating to 298 K": -3.9}, "PBE0-D3(BJ)_entropy_at_298_K_J_per_mol_K": 59, "ωB97M-V_Gibbs_energy_at_1_bar_kJ_per_mol": {"298 K": -16, "500 K": -30, "700 K": -44}, "D3(BJ)_dispersion's_part_of_PBE0's_value_kJ_per_mol": 23.9}, "barrier": {"path": "One step, in the reactant's spin, in which one molecule of the co-reactant binds to the centre, and passes a hydrogen to the leaving ligand's donor atom. No other mechanism was searched, and one may be faster. Any complex of the two reactants isn't calculated here. Where a Lewis acid meets a base such as NH3 or H2O, the barrier from their complex can be higher by 100 kJ/mol or more.", "search": "It's the lowest found in 32 tries with the learned potential OrbMol-v2, refined in PBE0-D3(BJ). Only the potential's own saddle, which lies close by, was followed downhill to both sides.", "check_against_measurements": "This kind of step is unchecked, as the check had no such case. A check on 9 measured activation energies (of β-hydride elimination from alkyls of B, Al and Ga, and of the decay of SiH4, Si2H6 and GeH4) missed its marks, as only 5 gave a saddle in PBE0. With ωB97M-V added for such saddles, 9 of the same cases give one, and ωB97M-V is off by a mean of 10 kJ/mol (6.3%), and most on Si2H6, whose saddle lies under its products. Its changes between like molecules are 83% off, and too few are clear for a verdict.", "from_the_separate_reactants_to_the_saddle_without_tunnelling": {"enthalpy_at_298_K_kJ_per_mol": {"ωB97M-V": 11.4, "PBE0-D3(BJ)": 10.7, "r²SCAN-D4": -1.0, "ωB97M(2)": 13.7}, "agreement": "The 4 values leave its sign open, as at least one is within 4 kJ/mol of zero. They span 15 kJ/mol, or 129% of ωB97M-V's.", "its_parts_kJ_per_mol": {"ωB97M-V electronic energy": 15.0, "spin–orbit shift": 0.0, "PBE0-D3(BJ) zero-point energy": 4.0, "heating to 298 K": -7.6}, "PBE0-D3(BJ)_entropy_at_298_K_J_per_mol_K": -179, "ωB97M-V_Gibbs_energy_at_1_bar_kJ_per_mol": {"298 K": 65, "500 K": 100, "700 K": 135}, "D3(BJ)_dispersion's_part_of_PBE0's_value_kJ_per_mol": -14.9}, "saddle_in_PBE0-D3(BJ)": {"imaginary_wavenumber_cm⁻¹": 735, "breaking": [{"bond": "O–H", "length_Å": 1.152, "order": 0.47}, {"bond": "Ga–O", "length_Å": 2.18, "order": 0.29}], "forming": [{"bond": "O–H", "length_Å": 1.249, "order": 0.36}, {"bond": "Ga–O", "length_Å": 2.038, "order": 0.39}], "moving_hydrogen's_intrinsic_charge_e": 0.37, "centre's_intrinsic_charge_e": 1.04, "atoms_Å": "Ga 0.000 0.000 0.000; O 1.400 -0.932 -0.758; C 1.835 -2.208 -0.418; C 2.288 -2.921 -1.684; C 2.995 -2.173 0.583; N 2.606 -1.982 1.980; C 3.728 -1.511 2.766; C 2.104 -3.222 2.546; H 1.026 -2.799 0.035; H 1.479 -2.924 -2.416; H 3.135 -2.394 -2.129; H 2.583 -3.954 -1.486; H 3.593 -3.097 0.497; H 3.641 -1.345 0.284; H 4.092 -0.560 2.374; H 3.418 -1.358 3.802; H 4.568 -2.224 2.765; H 1.239 -3.569 1.983; H 1.789 -3.058 3.577; H 2.872 -4.013 2.537; O -0.327 1.369 -1.222; C 0.132 2.643 -0.940; C -0.888 3.689 -1.352; C 0.440 2.777 0.547; N 1.177 1.601 1.017; C 1.214 1.577 2.475; C 2.538 1.594 0.487; H 1.059 2.845 -1.507; H -1.820 3.539 -0.800; H -0.526 4.702 -1.159; H -1.103 3.597 -2.417; H 1.007 3.693 0.759; H -0.501 2.802 1.100; H 1.737 2.461 2.864; H 1.743 0.686 2.813; H 0.197 1.562 2.861; H 2.520 1.516 -0.597; H 3.065 0.724 0.870; H 3.072 2.505 0.788; O -1.543 0.584 1.424; C -2.817 0.147 1.050; C -3.860 1.198 1.375; C -2.844 -0.166 -0.444; N -1.716 -1.018 -0.843; C -1.578 -1.026 -2.303; C -1.895 -2.392 -0.375; H -3.072 -0.770 1.607; H -3.633 2.124 0.841; H -3.856 1.410 2.444; H -4.863 0.869 1.091; H -3.793 -0.641 -0.727; H -2.736 0.770 -0.993; H -2.465 -1.471 -2.768; H -1.437 -0.005 -2.649; H -0.697 -1.607 -2.572; H -1.048 -2.993 -0.703; H -1.932 -2.425 0.710; H -2.815 -2.818 -0.794; O -0.083 -1.182 1.658; H -0.842 -0.344 1.880; H 0.809 -1.211 2.044"}}, "rates": {"method": "Transition-state theory for this one path, with no tunnelling or recrossing, for a free precursor molecule in 100 Pa of the co-reactant. It's capped where the step or its reverse would outrun the collisions of hard spheres 5 Å across. Where the two bind by over about 90 kJ/mol, most of the precursor can be held as their complex, and reacts more slowly than this. It's the forward rate alone, in the high-pressure limit, so a small molecule at a reactor's pressure can be far slower, and a surface far faster. The rates aren't checked against measurements, and an error of 10 kJ/mol changes one 8-fold at 300 °C. The methods share their entropies, whose error can be tenfold too, and isn't in the spread.", "200 °C": {"log10_of_the_rate_per_s": {"ωB97M-V": -0.5, "PBE0-D3(BJ)": -0.5, "r²SCAN-D4": 0.8, "ωB97M(2)": -0.8}, "spread_across_methods_in_powers_of_ten": 1.6, "in_ωB97M-V": {"set_by": "the saddle", "ΔH_kJ_per_mol": 11, "log10_of_the_prefactor_of_exp(−ΔH/RT)_per_s": 0.6}}, "300 °C": {"log10_of_the_rate_per_s": {"ωB97M-V": -0.2, "PBE0-D3(BJ)": -0.1, "r²SCAN-D4": 0.9, "ωB97M(2)": -0.4}, "spread_across_methods_in_powers_of_ten": 1.3, "in_ωB97M-V": {"set_by": "the saddle", "ΔH_kJ_per_mol": 11, "log10_of_the_prefactor_of_exp(−ΔH/RT)_per_s": 0.8}}, "400 °C": {"log10_of_the_rate_per_s": {"ωB97M-V": 0.1, "PBE0-D3(BJ)": 0.1, "r²SCAN-D4": 1.0, "ωB97M(2)": -0.1}, "spread_across_methods_in_powers_of_ten": 1.1, "in_ωB97M-V": {"set_by": "the saddle", "ΔH_kJ_per_mol": 11, "log10_of_the_prefactor_of_exp(−ΔH/RT)_per_s": 0.9}}}, "species": [{"species": "Ga(dmap)3", "name": "tris(1-dimethylamino-2-propoxo)gallium", "formula": "C15H36GaN3O3", "spin": "singlet", "starts_relaxed": {"by the learned potential": 44, "by DFT, until clearly higher": 3}, "in_PBE0-D3(BJ)": {"bonds_to_the_centre": [{"ligand": "dmap", "count": 1, "binds": "by 1 of its 2 possible donor atoms", "distances_Å": {"Ga–O": 1.813, "Ga–N": 3.732}, "sum_of_those_bonds'_orders": 0.71, "relaxed_force_constant_N_per_m": 291, "ligand's_intrinsic_charge_e": -0.48}, {"ligand": "dmap", "count": 1, "binds": "by 2 of its 2 possible donor atoms", "distances_Å": {"Ga–O": 1.845, "Ga–N": 2.201}, "sum_of_those_bonds'_orders": 1.01, "ligand's_intrinsic_charge_e": -0.28}, {"ligand": "dmap", "count": 1, "binds": "by 2 of its 2 possible donor atoms", "distances_Å": {"Ga–O": 1.845, "Ga–N": 2.261}, "sum_of_those_bonds'_orders": 0.96, "ligand's_intrinsic_charge_e": -0.3}], "angles_degrees": {"N–Ga–N": [163], "N–Ga–O": [81, 84, 86, 92, 98, 99], "O–Ga–O": [116, 120, 124]}, "centre's_charge_e": {"intrinsic": 1.06, "Bader": 1.92}, "dipole_moment_D": 0.97, "highest_filled_level_eV": -6.11, "orbital_gap_eV": 5.89, "zero_point_energy_kJ_per_mol": 1363.0, "entropy_at_298_K_J_per_mol_K": 730, "strongest_harmonic_infrared_bands_[cm⁻¹,km/mol]": [[640, 145], [1182, 322], [2939, 287], [3009, 342], [3115, 145]], "atoms_Å": "Ga 0.000 0.000 0.000; O 1.367 -1.080 -0.503; C 1.641 -2.375 -0.070; C 2.080 -3.209 -1.265; C 2.748 -2.407 0.978; N 2.446 -1.733 2.223; C 3.622 -1.668 3.057; C 1.343 -2.339 2.936; H 0.752 -2.853 0.366; H 1.313 -3.191 -2.040; H 2.991 -2.787 -1.695; H 2.271 -4.248 -0.987; H 3.018 -3.465 1.166; H 3.627 -1.924 0.539; H 4.429 -1.162 2.524; H 3.405 -1.102 3.966; H 3.988 -2.666 3.358; H 0.413 -2.221 2.382; H 1.210 -1.833 3.894; H 1.514 -3.412 3.139; O -0.352 1.418 -1.126; C 0.215 2.647 -0.815; C -0.711 3.776 -1.220; C 0.509 2.712 0.678; N 1.179 1.487 1.115; C 1.123 1.360 2.570; C 2.572 1.451 0.673; H 1.163 2.776 -1.364; H -1.662 3.691 -0.689; H -0.272 4.753 -0.999; H -0.913 3.725 -2.291; H 1.106 3.597 0.940; H -0.442 2.768 1.215; H 1.623 2.212 3.049; H 1.622 0.435 2.851; H 0.084 1.310 2.885; H 2.627 1.475 -0.413; H 3.015 0.518 1.014; H 3.126 2.303 1.086; O -1.075 -0.318 1.465; C -2.415 -0.624 1.247; C -3.312 0.276 2.075; C -2.767 -0.496 -0.235; N -1.696 -1.061 -1.052; C -1.840 -0.698 -2.457; C -1.648 -2.511 -0.922; H -2.607 -1.664 1.561; H -3.157 1.320 1.792; H -3.073 0.169 3.133; H -4.368 0.029 1.933; H -3.732 -0.975 -0.455; H -2.838 0.564 -0.494; H -2.757 -1.129 -2.881; H -1.855 0.385 -2.545; H -0.982 -1.077 -3.012; H -0.819 -2.899 -1.512; H -1.497 -2.794 0.118; H -2.581 -2.967 -1.279"}}, {"species": "H2O", "name": "water", "formula": "H2O", "smiles": "O", "spin": "singlet"}, {"species": "Ga(OH)(dmap)2", "name": "bis(1-dimethylamino-2-propoxo)(hydroxo)gallium", "formula": "C10H25GaN2O3", "spin": "singlet", "starts_relaxed": {"by the learned potential": 32, "by DFT, until clearly higher": 1}, "in_PBE0-D3(BJ)": {"bonds_to_the_centre": [{"ligand": "OH", "count": 1, "distances_Å": {"Ga–O": 1.821}, "bond_order": 0.73, "relaxed_force_constant_N_per_m": 290, "ligand's_intrinsic_charge_e": -0.49}, {"ligand": "dmap", "count": 1, "binds": "by 2 of its 2 possible donor atoms", "distances_Å": {"Ga–O": 1.851, "Ga–N": 2.207}, "sum_of_those_bonds'_orders": 0.96, "ligand's_intrinsic_charge_e": -0.3}, {"ligand": "dmap", "count": 1, "binds": "by 2 of its 2 possible donor atoms", "distances_Å": {"Ga–O": 1.847, "Ga–N": 2.177}, "sum_of_those_bonds'_orders": 0.99, "ligand's_intrinsic_charge_e": -0.28}], "angles_degrees": {"N–Ga–N": [168], "N–Ga–O": [83, 84, 89, 92, 95, 98], "O–Ga–O": [116, 121, 122]}, "centre's_charge_e": {"intrinsic": 1.07, "Bader": 1.91}, "dipole_moment_D": 1.08, "highest_filled_level_eV": -6.59, "orbital_gap_eV": 6.35, "zero_point_energy_kJ_per_mol": 945.8, "entropy_at_298_K_J_per_mol_K": 599, "strongest_harmonic_infrared_bands_[cm⁻¹,km/mol]": [[1181, 191], [2938, 150], [3008, 125], [3015, 248], [3114, 121]], "atoms_Å": "Ga 0.000 0.000 0.000; O 1.818 0.055 -0.090; H 2.216 -0.809 0.009; O -0.905 -1.338 0.904; C -1.603 -2.268 0.142; C -3.014 -2.447 0.668; C -1.646 -1.845 -1.328; N -0.343 -1.319 -1.736; C 0.665 -2.370 -1.802; C -0.419 -0.610 -3.008; H -1.098 -3.248 0.205; H -3.553 -1.498 0.620; H -2.986 -2.772 1.709; H -3.567 -3.192 0.089; H -2.363 -1.029 -1.441; H -1.957 -2.678 -1.973; H 1.619 -1.931 -2.089; H 0.387 -3.135 -2.538; H 0.775 -2.845 -0.828; H 0.556 -0.180 -3.235; H -0.708 -1.289 -3.821; H -1.140 0.199 -2.920; O -1.045 1.288 -0.812; C -1.611 2.260 0.006; C -3.076 2.461 -0.334; C -1.465 1.874 1.479; N -0.129 1.330 1.719; C 0.901 2.362 1.630; C -0.047 0.640 3.000; H -1.096 3.222 -0.152; H -3.178 2.757 -1.378; H -3.529 3.236 0.290; H -3.626 1.528 -0.187; H -2.178 1.077 1.709; H -1.670 2.728 2.139; H 0.748 3.128 2.401; H 0.876 2.832 0.648; H 1.877 1.899 1.752; H -0.219 1.333 3.833; H -0.780 -0.163 3.021; H 0.947 0.205 3.106"}}, {"species": "Hdmap", "name": "1-dimethylamino-2-propanol", "formula": "C5H13NO", "smiles": "C[C@H](O)CN(C)C", "spin": "singlet"}], "run_times": ["search over shapes, conformers and spins, with the learned potential OrbMol-v2, 4 runs (3 to 58 atoms): 13 to 1,341 s each on 4 vCPUs (AMD EPYC).", "PBE0-D3(BJ) relaxations and vibrations, in the DFT code (58 atoms): 1,536 s on 32 vCPUs (Intel Xeon).", "single points in four functionals, with PBE0's charges and bond orders, in the DFT code, 2 runs (58 to 61 atoms): 450 to 651 s each on 32 vCPUs (AMD EPYC, Intel Xeon).", "PBE0-D3(BJ) relaxations and vibrations, in the DFT code (3 atoms): 7 s on 4 vCPUs (AMD EPYC).", "single points in four functionals, with PBE0's charges and bond orders, in the DFT code (3 atoms): 13 s on 4 vCPUs (AMD EPYC).", "PBE0-D3(BJ) relaxations and vibrations, in the DFT code (41 atoms): 638 s on 16 vCPUs (AMD EPYC).", "single points in four functionals, with PBE0's charges and bond orders, in the DFT code (41 atoms): 283 s on 16 vCPUs (AMD EPYC).", "PBE0-D3(BJ) relaxations and vibrations, in the DFT code (20 atoms): 37 s on 8 vCPUs (AMD EPYC).", "single points in four functionals, with PBE0's charges and bond orders, in the DFT code (20 atoms): 79 s on 8 vCPUs (AMD EPYC).", "search for the saddle point, with the learned potential OrbMol-v2 (61 atoms): 3,890 s on 4 vCPUs (AMD EPYC).", "PBE0-D3(BJ) saddle search and vibrations, in the DFT code (61 atoms): 700 s on 32 vCPUs (AMD EPYC)."]}